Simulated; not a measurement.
{"formula": "RuRh9Pt2", "space_group": "P4/mmm", "property": "plasma frequency and Fermi velocity", "method": {"name": "r²SCAN", "program": "The DFT code and BoltzTraP2 26.3.1", "known_error": "In our tests on 28 metals, its plasma frequencies missed the measured ones by 13% in the median and were mostly too high, most of all in the magnets Fe and FeSn, at 1.7 and 2.6 times the measured."}, "notes": ["BoltzTraP2 interpolated the bands from 1944 irreducible k-points. The sums over the Fermi surface are at 300 K, without spin–orbit coupling. The plasma frequency is Drude's, unscreened. All electrons are taken to have one mean free path λ, which isn't calculated. Correlations that make electrons heavier are left out."], "structure": {"cell": {"a": 3.817, "c": 11.492}, "sites": [["Ru", "1a", 0, 0, 0], ["Rh", "1c", 0.5, 0.5, 0], ["Rh", "2e", 0, 0.5, 0.5], ["Rh", "2h", 0.5, 0.5, 0.3305], ["Rh", "4i", 0, 0.5, 0.1621], ["Pt", "2g", 0, 0, 0.3344]], "relaxed_in": "r²SCAN", "starting_structure": "a calculated one from the Alexandria database"}, "values": {"plasma_frequency_eV": 7.05, "rms_fermi_velocity_1e5_m_per_s": 4.54, "resistivity_times_mean_free_path_1e-16_ohm_m2": 4.83, "lowest_plasma_frequency_eV": 6.21, "highest_plasma_frequency_eV": 7.44, "resistivity_times_mean_free_path_along_best_axis_1e-16_ohm_m2": 4.41, "resistivity_times_mean_free_path_along_worst_axis_1e-16_ohm_m2": 5.95}, "ground_state": {"method": "r²SCAN", "program": "dft", "energy_above_hull_meV_per_atom": 7, "magnetic_order": "none"}, "notes_on_the_results": {"notes": ["The plasma frequency is 7.44 eV in the ab plane and 6.21 along c, with a root mean square of 7.05. On their own k-mesh, these sums have 1.29 states per eV and atom at the Fermi level.", "The resistivity times λ is 4.41 × 10⁻¹⁶ Ω m² in the ab plane and 5.95 along c, with a harmonic mean of 4.83."]}, "run_times": {"this_property": ["r²SCAN single point with band energies (12 atoms, 256 k-points, bands at 56 k-points): 19 s on 4 vCPUs (AMD EPYC).", "r²SCAN single point with band energies, 11 runs (12 atoms, 256 k-points): from 11 s (bands at 126 k-points) to 25 s (bands at 320 k-points) on 16 vCPUs, summing to 3.3 min.", "BoltzTraP2, band interpolation and Boltzmann transport, 5 runs (12 atoms): from 6 s (17 bands, 56 irreducible k-points) to 52 s (18 bands, 1,944 irreducible k-points) on 4 vCPUs, summing to 91 s.", "Together these used 60 vCPU-minutes."]}}